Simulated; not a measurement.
{"formula": "CsCa(NO2)3", "space_group": "R3", "property": "electric field gradients and quadrupole couplings", "method": {"name": "r²SCAN", "program": "dft", "known_error": "In our tests on 74 crystals, 83 quadrupole couplings of various elements lay typically 10% from the measured ones, and within 25% four times in five, though small ones can be far off."}, "notes": ["The gradients are for atoms at rest. Vzz is the tensor's principal value of largest size. A coupling is the size of eQVzz/h, for the isotope's tabulated quadrupole moment Q (Stone, IAEA, INDC(NDS)-0833, 2021). A site's number counts its element's sites in the structure's order.", "The remaining notes are on the crystal's structure and ground state.", "The gap in r²SCAN is typically 20 to 30% too narrow, by our tests."], "values": {"sites": {"Cs": {"Vzz_1e21_V_per_m2": -0.9, "asymmetry": 0.0, "isotope": "133Cs", "quadrupole_coupling_size_MHz": 0.074, "highest_NQR_line_MHz": 0.016}, "Ca": {"Vzz_1e21_V_per_m2": -0.37, "asymmetry": 0.0, "isotope": "43Ca", "quadrupole_coupling_size_MHz": 0.363, "highest_NQR_line_MHz": 0.078}, "N": {"Vzz_1e21_V_per_m2": -11.5, "asymmetry": 0.31, "Vzz_axis": "at 57° to its shortest bond (to O)", "isotope": "14N", "quadrupole_coupling_size_MHz": 5.66, "highest_NQR_line_MHz": 4.68}, "O1": {"Vzz_1e21_V_per_m2": -19.0, "asymmetry": 0.6, "isotope": "17O", "quadrupole_coupling_size_MHz": 11.8, "highest_NQR_line_MHz": 3.33}, "O2": {"Vzz_1e21_V_per_m2": -19.3, "asymmetry": 0.56, "isotope": "17O", "quadrupole_coupling_size_MHz": 12.0, "highest_NQR_line_MHz": 3.4}}}, "structure": {"cell": {"a": 7.803, "c": 9.616}, "sites": [["Cs", "3a", 0, 0, 0], ["Ca", "3a", 0, 0, 0.4661], ["N", "9b", 0.1744, 0.7939, 0.3122], ["O", "9b", 0.0088, 0.7756, 0.2835], ["O", "9b", 0.104, 0.3608, 0.4178]], "relaxed_in": "r²SCAN", "starting_structure": "a calculated one from the Materials Project"}, "ground_state": {"method": "r²SCAN", "program": "dft", "energy_above_hull_meV_per_atom": 108, "magnetic_order": "none"}, "notes_on_the_results": {"notes": ["By Löwdin's projections, N's p orbital along the axis of Vzz holds 1.38 electrons, and the two across it 0.93 each on average. These counts move charge from anions to cations, so they compare only between sites with like neighbours, and to about 0.03 electron. In our tests such counts followed large changes of a gradient, but not always those of about 10%."]}, "run_times": {"this_property": ["r²SCAN single point with electric field gradients (11 atoms, 250 k-points): 10 s on 4 vCPUs (AMD EPYC).", "r²SCAN single point (11 atoms, 250 k-points): 19 s on 4 vCPUs (AMD EPYC).", "Together these used 1.9 vCPU-minutes."]}}